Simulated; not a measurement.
{"formula": "MgZrSb", "space_group": "I4/mmm", "property": "plasma frequency and Fermi velocity", "method": {"name": "r²SCAN", "program": "The DFT code and BoltzTraP2 26.3.1", "known_error": "In our tests on 28 metals, its plasma frequencies missed the measured ones by 13% in the median and were mostly too high, most of all in the magnets Fe and FeSn, at 1.7 and 2.6 times the measured."}, "notes": ["BoltzTraP2 interpolated the bands from 840 irreducible k-points. The sums over the Fermi surface are at 300 K, without spin–orbit coupling. The plasma frequency is Drude's, unscreened. All electrons are taken to have one mean free path λ, which isn't calculated. Correlations that make electrons heavier are left out."], "caution": "The crystal's structure or ground state is in some doubt; see the notes after the results.", "values": {"plasma_frequency_eV": 4.39, "rms_fermi_velocity_1e5_m_per_s": 6.13, "resistivity_times_mean_free_path_1e-16_ohm_m2": 17.0, "lowest_plasma_frequency_eV": 1.28, "highest_plasma_frequency_eV": 5.3, "resistivity_times_mean_free_path_along_best_axis_1e-16_ohm_m2": 11.8, "resistivity_times_mean_free_path_along_worst_axis_1e-16_ohm_m2": 161}, "structure": {"cell": {"a": 4.364, "c": 14.818}, "sites": [["Mg", "4e", 0, 0, 0.1607], ["Zr", "4c", 0, 0.5, 0], ["Sb", "4e", 0, 0, 0.3558]], "relaxed_in": "r²SCAN", "starting_structure": "a calculated one, made by putting other elements into a structure from the Materials Project or the Crystallography Open Database and relaxing it with the learned potential PET-OMat"}, "ground_state": {"method": "r²SCAN", "program": "dft", "energy_above_hull_meV_per_atom": 48, "magnetic_order": "none"}, "notes_on_the_results": {"notes": ["The plasma frequency is 5.30 eV in the ab plane and 1.28 along c, with a root mean square of 4.39. On their own k-mesh, these sums have 0.46 states per eV and atom at the Fermi level.", "The resistivity times λ is 11.8 × 10⁻¹⁶ Ω m² in the ab plane and 161 along c, with a harmonic mean of 17.0.", "The remaining notes are on the crystal's structure and ground state.", "The crystal lies 48 meV per atom above another structure of this formula, one from Alexandria in space group P4/nmm."]}, "run_times": {"this_property": ["r²SCAN single point with band energies, 2 runs (6 atoms, 400 k-points): 12 s (bands at 60 k-points) and 18 s (bands at 161 k-points) on 4 vCPUs (AMD EPYC).", "r²SCAN single point with band energies, 5 runs (6 atoms, 400 k-points): from 7 s (bands at 320 k-points) to 11 s (bands at 840 k-points) on 16 vCPUs (AMD EPYC), summing to 43 s.", "BoltzTraP2, band interpolation and Boltzmann transport, 4 runs (6 atoms, 3 bands): from 3 s (60 irreducible k-points) to 6 s (840 irreducible k-points) on 4 vCPUs (AMD EPYC), summing to 16 s.", "Together these used 15 vCPU-minutes."]}}